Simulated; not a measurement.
{"film": "Ru", "face": "Ru(0001)", "precursor": "Ru(CH2CHCH2)2(cod)", "co_reactants": ["NH3"], "abbreviations": {"cod": "1,5-cyclooctadiene, C8H12"}, "about": "A calculated cycle of thermal atomic layer deposition (ALD), in growth on one face of the film itself, so it says nothing of nucleation on another material. Its values are calculated, and use a measurement only where they say so. The precursor and the process may never have been tried, and volatility wasn't calculated. * marks an adsorbed species, (g) a gas and (s) a solid. Formulas show which atoms are joined, and no multiple bonds.", "caveat": "In rev-vdW-DF2's tests of this slab with Cl, CO and an adatom, a finer k-mesh than the energies' moved an energy of adsorption by up to 0.01 eV (0.5%), a wider cell (where the site was the same) by 0.01 eV (0.6%), and more held layers by 0.07 eV (3.3%), where the percentages are of those energies' mean size.", "series": ["Thermal ALD on Ru(0001) with NH3, in which the metal's precursor changes", "Thermal ALD on Ru(0001) from Ru(CH2CHCH2)2(cod), in which the co-reactant changes", "Thermal ALD from Ru(CH2CHCH2)2(cod) and NH3, in which the film or its face changes"], "conditions": "Ru(CH2CHCH2)2(cod) at 10 Pa for 2 s, then NH3 at 100 Pa for 10 s, each followed by 5 s in vacuum.", "method": {"slab": "The slab was cut from the crystal at rev-vdW-DF2's lattice (a = 2.711, c = 4.276 Å), and is 6.4 Å thick, with its lowest 50% of atoms held.", "dft": "Plane-wave PAW DFT in our DFT code. Each adsorbed fragment and each step was calculated alone on a slab about 11 to 14 Å wide. Learned potentials proposed poses and paths, and rev-vdW-DF2 gave the structures and the adsorbates' harmonic vibrations. r²SCAN+rVV10, optB88-vdW and RPBE are single points on those. optB88-vdW is close kin to rev-vdW-DF2, so their agreement shows little. RPBE has no dispersion, and can leave a molecule unbound on those structures, which acts as a false barrier to its landing, so its kinetics means little for bulky precursors.", "network": "The steps were listed by rule: the loss of each ligand, the scissions of small fragments, chosen transfers of H and of ligands, and the ways to volatile products. A step outside that list may be faster. A metal complex or silane that any of our cycles doses is taken only in the pose in which it lands, even where a step makes it on the face. Some have a form that is lower by 0.2 to about 2 eV, so such a step can be far too slow. A larger ligand breaks down only by the one or two routes that a rough search with the learned potential PET-MAD found easiest, and takes H in one order. That choice matters: for one Ru precursor, adding other cycles' carbon fragments cut the growth 7 to 600 times, and the precursor's own deposition thousands of times.", "rates": "Harmonic transition-state theory, on the adsorbates' own modes less a saddle's lowest, with those under 50 cm⁻¹ raised to that, and ideal gases with their full entropy. There's no tunnelling, and equivalent paths count once. Diffusion and a molecule's landing in its adsorbed state are assumed to have no barrier. An atom joins or leaves a solid, with no barrier, as a bare adatom. On a flat face a lone one usually lies well above the solid, so the last ligand may leave more easily at a real step or island. A metal atom can also do so with one of the face's O, as at a kink, and in a further run with one halogen. Either can give etching, which may or may not be real. Where DFT's layers of a compound film's own elements, or of Al or Zn, gather into islands, atoms also pass straight between those and the solids, which can speed etching as well as growth, though a step's values are a lone adatom's. Other atoms first have to leave theirs.", "simulation": "Our own mean-field rate equations, with 15 sites a nm² and nothing fitted to measurements, ran from the clean face for up to 100 cycles. Residues can go on building up for thousands, so even a growth that isn't marked as still changing may later fall, or stop. By-products never return, one with a metal, Si or B but no C or H leaves no faster than its vapour pressure in that functional allows (where it isn't also a reactant, and the calculated solids and 100 Pa of O2 can make it up; RPBE's is often many powers of ten above the others', and can give false etching), and the face keeps its structure. In a cycle, residues stay on top and block the face, and a solid that their chemical potentials favour is only noted. The precursor was also run by itself, on the steps that all its cycles on this face share, and once more with its metal's carbides, nitrides, oxides and phosphides free to grow and one atomic layer of the film within reach. Any carbon of its own can also become graphite, with no barrier, in a third such run, and in no other. In those three its own O, and its N except on a nitride, are crowded as its other fragments are. No other solid has a surface of its own, so the model can miss the growth of an oxide that ends a real window. The cycles ended sooner only where they repeated exactly, or were very slow to integrate. Any others are marked as still changing if their deposit varied by over 5% plus 0.005 atoms a nm² in the last 30, unless they swing. A swing's mean can depend on the time steps. Bare foreign adatoms that are under 1e-20 a site name no solid, unless the face also holds islands of them, or bare carbon chains.", "crowding": "A fragment's binding weakens as in DFT's layers of it, or of one with the same two or more atoms other than H, and steeply beyond the densest, which a small cell can make too sharp for a large ligand. Any other, and NH3, is raised by the layer's spreading pressure times its van der Waals footprint, and if it's volatile by at most its binding. Any attraction in DFT's layers is left out, unless single atoms gather into islands. A gas with a calculated vapour pressure counts as volatile above 1e-4 Pa, a sharp switch that can itself start or stop the growth. Only this cycle's own layers lend their curves, so another cycle on this face may crowd the same fragment differently. A molecule that may lie on top of the layer takes almost no room, so one that evaporates slowly can pile up past a layer. A metal complex's saddle is raised as its reactants are, and any other by the mean of its two sides. There are no hydrogen bonds between unlike species, so NH3 and H2O are hindered too much. In 5678 of our rev-vdW-DF2 calculations of a fragment or a saddle in a layer of another, made after this rule was chosen, the mean rise was 0.52 eV, and 0.80 eV by this rule, whose mean error was 0.50 eV (77% of the rises' mean size). 40% of those layers were of O, CO, Cl or F, and 75% on pure metals. A full layer can jam, since a step's products need their whole size in it, which can give a false lack of growth. Growth can be very sensitive to those sizes: making one residue 7% smaller cut one cycle's a hundredfold, and giving fragments that differ only in H their own sizes, in place of one, moved some onsets by over 200 K, in several functionals alike. The model also assumes that H crowds only H, that bare metal atoms crowd only each other, that a co-reactant's own O, N, halogen, Si, B, Al or Zn species crowd only each other (but for O beside a halide or oxide precursor), and that all the rest crowd each other. In DFT's layers those groups do crowd each other. The assumption stands in for a real layer's defects and for reactions on top of it, so the groups' amounts can add up to more than a real face holds. One further run has a single group. Where a layer was calculated in two cells, and its lone fragment binds more strongly in the wider one than in the narrower, that gain is left out, as is any smaller repulsion."}, "checks_against_measurements": ["This model missed our pass mark against published processes (70% of each outcome right, and temperatures within 50 K, better than guessing their median and 75% in order). So did an earlier version, whose cases guided its changes. It ran at its own doses, on flat faces, and is fitted to no case, but wasn't built blind to any. Growth counted, self-limited or not, at any temperature that the paper tried, unless one foreign solid stayed favoured. The figures are rev-vdW-DF2's. Its new cases are too few for a pass. Of 6 processes that grew the metal, it grew it in 3, but all of those are just old cases with one more dose. In 6 that grew an oxide or a nitride, it grew no metal, but nothing else either. For 7 precursors, its temperatures of decomposition were a mean 219 K from the published ones (42% of the absolute temperature; +162 K with its sign), or 120 K (23%; +40 K) if their carbon can become graphite, against 85 K for guessing their median. Many of the published ones are only upper bounds, and one is disputed. On the old cases, which are no test of the changes, it grew the metal in 19 of the 24 that did (RPBE in 4, and rev-vdW-DF2 in 2 if every adsorbate crowds every other), and wrongly in 3 of the 11 that didn't. It was off by 78 K (16%; +58 K) in 18 lowest reported temperatures of growth, against 47 K for guessing, and by 267 K (50%; +255 K) in 8 of decomposition, or 126 K (24%; +37 K) with graphite, against 86 K. Temperatures outside 50 to 650 °C count as those ends, and without graphite 9 of the 15 precursors didn't decompose below 650 °C. Most of the processes that grew the metal burn the ligands of Ru, Rh or Ir, and none confirms the model's growth from a chloride, or of a silicide or an aluminide.", "Against the tabulated enthalpies of 26 whole reactions of 12 precursors (halides, carbonyls and RuO₄), for each molecule of precursor, the mean absolute error was 1.57 eV (47% of the mean size) in rev-vdW-DF2, 1.59 (47%) in r²SCAN+rVV10, 1.94 (57%) in optB88-vdW and 1.76 (52%) in RPBE. Every one was too far uphill in every method, so the methods' spread doesn't show this error. VASP repeated three of them in all but RPBE, and was a further 0.05 to 0.36 eV uphill (2% to 13% of the error). In rev-vdW-DF2, 93 differences between them of over 0.3 eV (5.1 on average) were 15% off, and 95% had the right sign. So rev-vdW-DF2 missed our pass mark (0.5 eV and 15%). For 3 that burn two precursors' ligands, the mean absolute error was 5.53 eV (8.9% of the mean size) in rev-vdW-DF2, 4.46 (7.1%) in r²SCAN+rVV10, 5.67 (9.1%) in optB88-vdW and 4.88 (7.8%) in RPBE. So rev-vdW-DF2 missed our pass mark (the same).", "Against 15 barriers of small molecules on Ru, Rh, Ir and NiAl, derived from measurements (three are those of functionals that match molecular beams, one of them RPBE), the mean absolute error was 0.41 eV (46% of the mean size) in rev-vdW-DF2, 0.50 (55%) in r²SCAN+rVV10, 0.35 (39%) in optB88-vdW and 0.16 (18%) in RPBE. On average rev-vdW-DF2 put the 7 from the gas 0.56 eV (77%) too low, the 5 splittings on the surface 0.29 eV (31%) too low and the 3 recombinations 0.28 eV (22%) too high. In rev-vdW-DF2, 29 differences between them of over 0.2 eV (0.87 on average) were 58% off, and 86% had the right sign. So rev-vdW-DF2 missed our pass mark (0.2 eV and 25%, with differences under 50% off and 85% right in sign). RPBE met it. Trends between faces are barely tested. No measured case had a halogen, a precursor or a large ligand, or was on Mo or a silicide.", "Against 9 binding energies of H, O and small molecules on Ru, Rh and Ir, derived from measurements, the mean absolute error was 0.33 eV (29% of the mean size) in rev-vdW-DF2, 0.49 (43%) in r²SCAN+rVV10, 0.33 (29%) in optB88-vdW and 0.29 (25%) in RPBE. In rev-vdW-DF2, all of them were too strong. RPBE's error is mostly that of NH₃ and two alkanes, which it binds too weakly or not at all. In rev-vdW-DF2, 7 differences between them of over 0.2 eV (0.61 on average) were 25% off, and 100% had the right sign. So rev-vdW-DF2 missed our pass mark (0.2 eV and 25%, with differences under 50% off and 85% right in sign). Trends between faces are barely tested. No measured case had a halogen, a precursor or a large ligand, or was on Mo or a compound."], "this_network": {"fragments": 84, "steps": {"with a saddle": 116, "with an estimated top": 4}, "layers": 13}, "how_steps_are_given": "Each functional's list is the reaction energy and the barrier (electronic, in eV), and log10 of the rate constant per second at 200, 300 and 400 °C. All are for the bare face, and count from reactants that lie apart, so crowding changes them. A rate is the constant times each reactant's coverage, and a landing's is for one site at its dose's pressure. The bonds and the prefactor are rev-vdW-DF2's, and the prefactor goes with the electronic barrier at 300 °C. The lists of fastest steps rank only scissions, chosen transfers and desorption, and not additions or most other reverse steps, which may be faster.", "cycle": {"simulation": "rev-vdW-DF2's at 400 °C", "outcome": "self-limited growth, with solid C favoured", "its mean cycle's balance for each Ru atom, to two figures, without traces but with side reactions, which an endless supply of gas can make huge": "Ru(CH2CHCH2)2(cod)(g) + 14 NH3(g) → Ru(s) + 14 HCN(g) + 25 H2(g) + 0.13 N2(g)", "route": "One closed route along that cycle's net flows, for one unit of Ru. Others run beside it, so its net reaction needn't be the balance.", "net": {"reaction": "Ru(CH2CHCH2)2(cod)(g) + 14 NH3(g) → Ru(s) + 14 HCN(g) + 25 H2(g)", "electronic energy, and free energy at 200, 300 and 400 °C with each gas at 1 bar, in eV": {"rev-vdW-DF2": [30.35, 8.93, 5.66, 2.33], "r²SCAN+rVV10": [33.96, 12.54, 9.27, 5.94], "optB88-vdW": [28.86, 7.44, 4.17, 0.84], "RPBE": [27.69, 6.26, 3.0, -0.33]}, "agreement": "The functionals agree on the sign at 300 °C, where they differ by up to 6.27 eV, or 113% of its mean size.", "by_other_methods": {"about": "Enthalpy at 298 K, partly from measurement. The gases and the solid's free atoms are in each method, in Gaussians, with rev-vdW-DF2's vibrations. The atoms condense by their elements' measured enthalpies of sublimation (CRC Handbook, 2000), and a compound forms from its elements in rev-vdW-DF2. It has no spin–orbit coupling, whose lowering of a heavy atom would put deposition further downhill. No rate or simulation uses it. Against the tabulated enthalpies of 12 reductions of gaseous halides and oxides by H₂, the mean absolute error was 0.46 eV (20% of the mean size) in ωB97M-V, 0.55 (23%) in ωB97M(2) and 0.35 (15%) in CCSD(T). So ωB97M-V missed our pass mark (0.5 eV and 15%). On the 26 reactions by which the slabs' methods were checked, the mean absolute error was 0.72 eV (21% of the mean size) in ωB97M-V, 0.85 (25%) in ωB97M(2) and 0.32 (9.4%) in CCSD(T). On the 3 that burn ligands, the mean absolute error was 1.68 eV (2.7% of the mean size) in ωB97M-V, 1.68 (2.7%) in ωB97M(2) and 0.32 (2.1%) in CCSD(T) (on the 1 that gave a value). No scored case had Rh or Ir.", "enthalpy_at_25_°C_eV": {"CCSD(T)": 23.62, "ωB97M-V": 25.09, "ωB97M(2)": 24.73}}}, "doses": [{"dose": "Ru(CH2CHCH2)2(cod)", "sum": "Ru(CH2CHCH2)2(cod)(g) + 2 C* → Ru(s) + 4 CCHCHC* + 7 H2(g)", "steps": [{"step": "Ru(CH2CHCH2)2(cod)(g) → Ru(CH2CHCH2)2(cod)*", "rev-vdW-DF2": [-1.47, 0.0, 3.7, 3.6, 3.6], "r²SCAN+rVV10": [-1.88, 0.0, 3.7, 3.6, 3.6], "optB88-vdW": [-1.45, 0.0, 3.7, 3.6, 3.6], "RPBE": [0.48, 0.48, -5.5, -4.6, -4.0]}, {"step": "Ru(CH2CHCH2)2(cod)* → Ru(CH2CHCH2)(CH2CHCH)(cod)* + H*", "rev-vdW-DF2": [-2.58, 0.21, 11.8, 12.0, 12.2], "r²SCAN+rVV10": [-2.92, 0.23, 11.6, 11.8, 12.0], "optB88-vdW": [-2.2, 0.25, 11.3, 11.6, 11.8], "RPBE": [-1.27, 0.24, 11.5, 11.7, 11.9], "bonds_at_the_saddle": "C–H 1.54 Å", "log10_prefactor": 13.8}, {"step": "Ru(CH2CHCH2)(CH2CHCH)(cod)* → Ru(CH2CHCH2)(cod)* + CH2CHCH*", "rev-vdW-DF2": [-0.14, 0.71, 6.0, 7.4, 8.3], "r²SCAN+rVV10": [-0.21, 0.73, 5.7, 7.2, 8.2], "optB88-vdW": [-0.05, 0.67, 6.4, 7.7, 8.6], "RPBE": [-0.31, 0.48, 8.5, 9.4, 10.1], "bonds_at_the_saddle": "Ru–C 2.96 Å", "log10_prefactor": 13.6}, {"step": "Ru(CH2CHCH2)(cod)* → Ru(cod)* + CH2CHCH2*", "rev-vdW-DF2": [-0.22, 0.23, 11.2, 11.7, 12.0], "r²SCAN+rVV10": [-0.25, 0.27, 10.8, 11.3, 11.7], "optB88-vdW": [-0.23, 0.16, 12.0, 12.3, 12.5], "RPBE": [-0.41, 0.08, 12.8, 13.0, 13.1], "bonds_at_the_saddle": "Ru–C 3.07 Å", "log10_prefactor": 13.7}, {"step": "Ru(cod)* → Ru(cyclo[CCH2CH2CHCHCH2CH2CH])* + H*", "rev-vdW-DF2": [-0.49, 0.21, 11.7, 11.9, 12.0], "r²SCAN+rVV10": [-0.56, 0.21, 11.7, 11.9, 12.0], "optB88-vdW": [-0.36, 0.32, 10.6, 11.0, 11.2], "RPBE": [-0.09, 0.35, 10.3, 10.7, 11.0], "bonds_at_the_saddle": "C–H 1.53 Å", "log10_prefactor": 13.7}, {"step": "Ru(cyclo[CCH2CH2CHCHCH2CH2CH])* → Ru* + cyclo[CCH2CH2CHCHCH2CH2CH]*", "note": "Its top isn't a converged saddle, but is held where a learned potential's was.", "rev-vdW-DF2": [-0.08, 1.02, 2.7, 4.5, 5.8], "r²SCAN+rVV10": [-0.18, 1.01, 2.8, 4.5, 5.8], "optB88-vdW": [0.08, 1.02, 2.7, 4.5, 5.8], "RPBE": [0.38, 1.38, -1.1, 1.3, 3.1], "log10_prefactor": 13.4}, {"step": "cyclo[CCH2CH2CHCHCH2CH2CH]* → cyclo[CCCH2CH2CHCHCH2CH2]* + H*", "rev-vdW-DF2": [-0.56, 0.07, 13.0, 13.1, 13.1], "r²SCAN+rVV10": [-0.59, 0.08, 13.0, 13.1, 13.1], "optB88-vdW": [-0.55, 0.08, 13.0, 13.1, 13.1], "RPBE": [-0.55, 0.06, 13.0, 13.1, 13.1], "bonds_at_the_saddle": "C–H 1.49 Å", "log10_prefactor": 13.7}, {"step": "cyclo[CCCH2CH2CHCHCH2CH2]* → cyclo[CCCH2CH2CHCHCH2CH]* + H*", "rev-vdW-DF2": [-0.34, 0.29, 11.2, 11.5, 11.8], "r²SCAN+rVV10": [-0.36, 0.3, 11.1, 11.4, 11.7], "optB88-vdW": [-0.2, 0.44, 9.6, 10.2, 10.7], "RPBE": [-0.14, 0.49, 9.1, 9.8, 10.3], "bonds_at_the_saddle": "C–H 1.57 Å", "log10_prefactor": 14.1}, {"step": "cyclo[CCCH2CH2CHCHCH2CH]* → cyclo[CCCH2CH2CCHCH2CH]* + H*", "rev-vdW-DF2": [-0.15, 0.31, 11.0, 11.4, 11.7], "r²SCAN+rVV10": [-0.15, 0.32, 10.8, 11.3, 11.6], "optB88-vdW": [-0.11, 0.34, 10.6, 11.1, 11.4], "RPBE": [-0.08, 0.37, 10.3, 10.9, 11.2], "bonds_at_the_saddle": "C–H 1.64 Å", "log10_prefactor": 14.1}, {"step": "cyclo[CCCH2CH2CCHCH2CH]* → cyclo[CCCH2CH2CCCH2CH]* + H*", "rev-vdW-DF2": [-0.38, 0.26, 11.3, 11.7, 11.9], "r²SCAN+rVV10": [-0.47, 0.22, 11.8, 12.1, 12.3], "optB88-vdW": [-0.32, 0.32, 10.7, 11.2, 11.5], "RPBE": [-0.32, 0.32, 10.8, 11.2, 11.5], "bonds_at_the_saddle": "C–H 1.50 Å", "log10_prefactor": 14.0}, {"step": "cyclo[CCCH2CH2CCCH2CH]* → CCH2CH2CCCH2CHC*", "rev-vdW-DF2": [-0.95, 0.44, 8.4, 9.2, 9.7], "r²SCAN+rVV10": [-1.05, 0.43, 8.5, 9.3, 9.8], "optB88-vdW": [-0.97, 0.46, 8.2, 9.0, 9.6], "RPBE": [-1.09, 0.41, 8.7, 9.4, 9.9], "bonds_at_the_saddle": "C–C 1.92 Å", "log10_prefactor": 13.0}, {"step": "CCH2CH2CCCH2CHC* → CCH2CH2CCCHCHC* + H*", "rev-vdW-DF2": [-0.16, 0.68, 7.8, 8.8, 9.5], "r²SCAN+rVV10": [-0.22, 0.69, 7.8, 8.8, 9.5], "optB88-vdW": [-0.06, 0.84, 6.2, 7.4, 8.4], "RPBE": [-0.02, 0.82, 6.4, 7.6, 8.5], "bonds_at_the_saddle": "C–H 1.55 Å", "log10_prefactor": 14.8}, {"step": "CCH2CH2CCCHCHC* → CCHCH2CCCHCHC* + H*", "rev-vdW-DF2": [-0.14, 0.5, 8.7, 9.5, 10.0], "r²SCAN+rVV10": [-0.2, 0.46, 9.1, 9.8, 10.3], "optB88-vdW": [-0.07, 0.58, 7.8, 8.8, 9.4], "RPBE": [0.02, 0.67, 6.9, 8.0, 8.7], "bonds_at_the_saddle": "C–H 1.56 Å", "log10_prefactor": 13.9}, {"step": "CCHCH2CCCHCHC* → CCH2CHC* + CCHCHC*", "rev-vdW-DF2": [-0.5, 0.86, 4.6, 6.2, 7.2], "r²SCAN+rVV10": [-0.59, 0.9, 4.2, 5.8, 6.9], "optB88-vdW": [-0.45, 0.92, 4.1, 5.7, 6.8], "RPBE": [-0.54, 0.88, 4.4, 6.0, 7.0], "bonds_at_the_saddle": "C–C 1.90 Å", "log10_prefactor": 13.7}, {"step": "CCH2CHC* → CCHCHC* + H*", "rev-vdW-DF2": [-0.41, 0.36, 10.3, 10.8, 11.1], "r²SCAN+rVV10": [-0.47, 0.34, 10.6, 11.0, 11.3], "optB88-vdW": [-0.33, 0.46, 9.3, 9.9, 10.4], "RPBE": [-0.29, 0.48, 9.1, 9.8, 10.3], "bonds_at_the_saddle": "C–H 1.50 Å", "log10_prefactor": 14.0}, {"step": "CH2CHCH2* → CH2CHCH* + H*", "rev-vdW-DF2": [-0.32, 0.31, 10.7, 11.1, 11.4], "r²SCAN+rVV10": [-0.4, 0.27, 11.1, 11.4, 11.7], "optB88-vdW": [-0.25, 0.38, 10.0, 10.5, 10.9], "RPBE": [-0.26, 0.36, 10.2, 10.7, 11.0], "bonds_at_the_saddle": "C–H 1.56 Å", "log10_prefactor": 13.8}, {"step": "CH2CHCH* → CH2CHC* + H*", "times": "2", "rev-vdW-DF2": [-0.35, 0.23, 11.4, 11.7, 11.9], "r²SCAN+rVV10": [-0.4, 0.23, 11.4, 11.7, 12.0], "optB88-vdW": [-0.33, 0.25, 11.2, 11.5, 11.8], "RPBE": [-0.34, 0.23, 11.4, 11.7, 11.9], "bonds_at_the_saddle": "C–H 1.57 Å", "log10_prefactor": 13.8}, {"step": "CH2CHC* → CHCHC* + H*", "times": "2", "rev-vdW-DF2": [-0.23, 0.33, 10.7, 11.1, 11.4], "r²SCAN+rVV10": [-0.26, 0.33, 10.7, 11.1, 11.4], "optB88-vdW": [-0.18, 0.38, 10.1, 10.7, 11.0], "RPBE": [-0.17, 0.38, 10.1, 10.7, 11.1], "bonds_at_the_saddle": "C–H 1.59 Å", "log10_prefactor": 14.0}, {"step": "CHCHC* + C* → CCHCHC*", "times": "2", "rev-vdW-DF2": [-0.28, 1.02, 2.0, 3.9, 5.3], "r²SCAN+rVV10": [-0.14, 1.16, 0.5, 2.7, 4.2], "optB88-vdW": [-0.3, 1.04, 1.8, 3.8, 5.1], "RPBE": [-0.34, 1.01, 2.1, 4.0, 5.4], "bonds_at_the_saddle": "C–C 2.00 Å", "log10_prefactor": 12.9}, {"step": "2 H* → H2*, with no saddle by assumption", "times": "7", "note": "Many starts of H2* fell apart as they relaxed on the learned potential PET-MAD, so the simulation lets it split and rejoin with no saddle, beside any path that has one. DFT didn't test that.", "reaction_energy_eV": {"rev-vdW-DF2": 0.71, "r²SCAN+rVV10": 0.77, "optB88-vdW": 0.67, "RPBE": 0.66}}, {"step": "H2* → H2(g)", "times": "7", "rev-vdW-DF2": [0.52, 0.52, 9.1, 9.9, 10.5], "r²SCAN+rVV10": [0.69, 0.69, 7.3, 8.5, 9.3], "optB88-vdW": [0.44, 0.44, 9.9, 10.6, 11.1], "RPBE": [0.28, 0.28, 11.6, 12.0, 12.3], "log10_prefactor": 14.5}, {"step": "Ru* → Ru(s)", "reaction_energy_eV": {"rev-vdW-DF2": -1.34, "r²SCAN+rVV10": -1.37, "optB88-vdW": -1.26, "RPBE": -1.24}}]}, {"dose": "NH3", "sum": "4 CCHCHC* + 14 NH3(g) → 14 HCN(g) + 18 H2(g) + 2 C*", "steps": [{"step": "CCHCHC* → CHCHC* + C*", "times": "4", "rev-vdW-DF2": [0.28, 1.3, -0.4, 1.9, 3.6], "r²SCAN+rVV10": [0.14, 1.3, -0.4, 2.0, 3.6], "optB88-vdW": [0.3, 1.33, -0.7, 1.7, 3.4], "RPBE": [0.34, 1.35, -1.0, 1.5, 3.2], "bonds_at_the_saddle": "C–C 2.00 Å", "log10_prefactor": 13.4}, {"step": "CHCHC* → CCHC* + H*", "times": "4", "rev-vdW-DF2": [0.09, 0.65, 7.6, 8.6, 9.3], "r²SCAN+rVV10": [0.06, 0.66, 7.5, 8.5, 9.2], "optB88-vdW": [0.17, 0.73, 6.7, 7.9, 8.7], "RPBE": [0.14, 0.7, 7.0, 8.1, 8.9], "bonds_at_the_saddle": "C–H 1.67 Å", "log10_prefactor": 14.3}, {"step": "CCHC* → CHC* + C*", "times": "4", "rev-vdW-DF2": [-0.33, 0.91, 4.3, 5.9, 7.1], "r²SCAN+rVV10": [-0.47, 0.86, 4.7, 6.3, 7.4], "optB88-vdW": [-0.3, 0.95, 3.9, 5.6, 6.8], "RPBE": [-0.27, 0.96, 3.7, 5.5, 6.7], "bonds_at_the_saddle": "C–C 1.90 Å", "log10_prefactor": 13.9}, {"step": "NH3(g) → NH3*", "times": "14", "rev-vdW-DF2": [-1.19, 0.0, 5.3, 5.2, 5.2], "r²SCAN+rVV10": [-1.3, 0.0, 5.3, 5.2, 5.2], "optB88-vdW": [-1.17, 0.0, 5.3, 5.2, 5.2], "RPBE": [-0.64, 0.0, 5.3, 5.2, 5.2]}, {"step": "CHC* → CH* + C*", "times": "4", "rev-vdW-DF2": [-0.3, 1.04, 2.1, 3.9, 5.3], "r²SCAN+rVV10": [-0.41, 1.07, 1.8, 3.7, 5.1], "optB88-vdW": [-0.32, 1.03, 2.2, 4.0, 5.4], "RPBE": [-0.26, 1.05, 2.0, 3.9, 5.2], "bonds_at_the_saddle": "C–C 2.12 Å", "log10_prefactor": 13.1}, {"step": "CH* → C* + H*", "times": "4", "rev-vdW-DF2": [0.05, 0.84, 5.2, 6.6, 7.6], "r²SCAN+rVV10": [-0.04, 0.82, 5.4, 6.8, 7.8], "optB88-vdW": [0.11, 0.9, 4.6, 6.1, 7.2], "RPBE": [0.12, 0.9, 4.7, 6.2, 7.2], "bonds_at_the_saddle": "C–H 1.62 Å", "log10_prefactor": 14.1}, {"step": "NH3* + N* → NH2* + NH*", "times": "14", "rev-vdW-DF2": [0.0, 1.21, 0.8, 2.8, 4.2], "r²SCAN+rVV10": [0.01, 1.29, 0.1, 2.2, 3.6], "optB88-vdW": [0.01, 1.22, 0.8, 2.8, 4.2], "RPBE": [0.14, 1.29, 0.0, 2.1, 3.6], "bonds_at_the_saddle": "N–H 1.17 Å, N–H 1.58 Å", "log10_prefactor": 13.5}, {"step": "NH2* → NH* + H*", "times": "14", "rev-vdW-DF2": [-0.68, 0.69, 7.2, 8.2, 9.0], "r²SCAN+rVV10": [-0.77, 0.69, 7.2, 8.2, 9.0], "optB88-vdW": [-0.62, 0.75, 6.6, 7.7, 8.5], "RPBE": [-0.55, 0.79, 6.1, 7.3, 8.2], "bonds_at_the_saddle": "N–H 1.36 Å", "log10_prefactor": 14.3}, {"step": "NH* → H* + N*", "times": "28", "rev-vdW-DF2": [-0.18, 1.07, 3.3, 5.1, 6.3], "r²SCAN+rVV10": [-0.25, 1.1, 3.0, 4.8, 6.1], "optB88-vdW": [-0.13, 1.12, 2.9, 4.7, 6.0], "RPBE": [-0.15, 1.09, 3.2, 5.0, 6.2], "bonds_at_the_saddle": "N–H 1.44 Å", "log10_prefactor": 14.5}, {"step": "C* + N* → CN*", "times": "14", "rev-vdW-DF2": [0.95, 2.32, -10.8, -6.6, -3.6], "r²SCAN+rVV10": [1.06, 2.52, -13.0, -8.4, -5.1], "optB88-vdW": [0.9, 2.32, -10.9, -6.6, -3.6], "RPBE": [0.79, 2.24, -10.0, -5.8, -2.9], "bonds_at_the_saddle": "C–N 1.90 Å", "log10_prefactor": 13.8}, {"step": "CN* + H* → HCN*", "times": "14", "rev-vdW-DF2": [0.1, 0.85, 4.3, 5.9, 7.0], "r²SCAN+rVV10": [0.2, 0.9, 3.7, 5.4, 6.6], "optB88-vdW": [0.11, 0.86, 4.2, 5.8, 6.9], "RPBE": [0.16, 0.84, 4.4, 6.0, 7.1], "bonds_at_the_saddle": "C–H 1.47 Å", "log10_prefactor": 13.4}, {"step": "HCN* → HCN(g)", "times": "14", "rev-vdW-DF2": [2.05, 2.05, -4.6, -0.9, 1.7], "r²SCAN+rVV10": [2.3, 2.3, -7.3, -3.1, -0.2], "optB88-vdW": [1.86, 1.86, -2.7, 0.7, 3.1], "RPBE": [1.21, 1.21, 4.3, 6.4, 8.0], "log10_prefactor": 17.1}, {"step": "2 H* → H2*, with no saddle by assumption", "times": "18", "values": "as above"}, {"step": "H2* → H2(g)", "times": "18", "values": "as above"}]}]}, "competing_reactions": {"fastest_steps_of_each_reactant_and_ligand": {"Ru(CH2CHCH2)2(cod)*": [{"step": "Ru(CH2CHCH2)2(cod)* → Ru(CH2CHCH2)(CH2CCH2)(cod)* + H*", "rev-vdW-DF2": [-2.12, 0.35, 11.9, 12.1, 12.3], "r²SCAN+rVV10": [-2.43, 0.32, 12.2, 12.4, 12.5], "optB88-vdW": [-1.65, 0.52, 10.1, 10.6, 11.0], "RPBE": [-0.76, 1.12, 3.8, 5.4, 6.5], "bonds_at_the_saddle": "C–H 1.38 Å", "log10_prefactor": 15.2}, {"step": "Ru(CH2CHCH2)2(cod)* → Ru(CH2CHCH2)(CH2CHCH)(cod)* + H*", "values": "as above"}, {"step": "Ru(CH2CHCH2)2(cod)* → Ru(CH2CHCH2)(cod)* + CH2CHCH2*", "note": "Its top isn't a converged saddle, but is held where a learned potential's was.", "rev-vdW-DF2": [-2.39, 0.43, 9.5, 10.2, 10.7], "r²SCAN+rVV10": [-2.73, 0.46, 9.3, 10.0, 10.5], "optB88-vdW": [-2.0, 0.44, 9.5, 10.2, 10.7], "RPBE": [-1.31, 0.44, 9.5, 10.2, 10.7], "log10_prefactor": 14.0}, {"step": "Ru(CH2CHCH2)2(cod)* → Ru(CH2CHCH2)2(cod)(g)", "rev-vdW-DF2": [1.47, 1.47, 1.4, 4.2, 6.1], "r²SCAN+rVV10": [1.88, 1.88, -3.0, 0.6, 3.0], "optB88-vdW": [1.45, 1.45, 1.6, 4.3, 6.2], "RPBE": [-0.48, 0.0, 13.0, 13.1, 13.1], "log10_prefactor": 17.1}], "NH3*": [{"step": "NH3* → NH3(g)", "rev-vdW-DF2": [1.19, 1.19, 3.7, 5.6, 7.0], "r²SCAN+rVV10": [1.3, 1.3, 2.4, 4.6, 6.1], "optB88-vdW": [1.17, 1.17, 3.9, 5.8, 7.2], "RPBE": [0.64, 0.64, 9.5, 10.4, 11.1], "log10_prefactor": 16.1}, {"step": "NH3* → NH2* + H*", "rev-vdW-DF2": [-0.18, 1.21, 1.0, 3.0, 4.4], "r²SCAN+rVV10": [-0.24, 1.24, 0.7, 2.8, 4.2], "optB88-vdW": [-0.12, 1.27, 0.4, 2.5, 3.9], "RPBE": [-0.01, 1.36, -0.6, 1.7, 3.2], "bonds_at_the_saddle": "N–H 1.42 Å", "log10_prefactor": 13.7}, {"step": "NH3* + N* → NH2* + NH*", "values": "as above"}], "CH2CHCH2*": [{"step": "CH2CHCH2* → CH2CHCH* + H*", "values": "as above"}, {"step": "CH2CHCH2* → CH2CCH2* + H*", "rev-vdW-DF2": [-0.11, 0.4, 9.6, 10.3, 10.7], "r²SCAN+rVV10": [-0.1, 0.45, 9.2, 9.9, 10.4], "optB88-vdW": [-0.12, 0.36, 10.1, 10.7, 11.1], "RPBE": [-0.14, 0.32, 10.5, 11.0, 11.3], "bonds_at_the_saddle": "C–H 1.62 Å", "log10_prefactor": 13.8}], "cod*": [{"step": "cod* → cyclo[CCH2CH2CHCHCH2CH2CH]* + H*", "rev-vdW-DF2": [-0.43, 0.15, 12.5, 12.6, 12.7], "r²SCAN+rVV10": [-0.47, 0.15, 12.5, 12.6, 12.7], "optB88-vdW": [-0.38, 0.2, 12.0, 12.2, 12.4], "RPBE": [-0.34, 0.22, 11.8, 12.0, 12.2], "bonds_at_the_saddle": "C–H 1.54 Å", "log10_prefactor": 14.0}, {"step": "cod* → cod(g)", "rev-vdW-DF2": [2.36, 2.36, -7.3, -2.7, 0.5], "r²SCAN+rVV10": [2.85, 2.85, -12.5, -7.0, -3.1], "optB88-vdW": [2.04, 2.04, -3.9, 0.2, 3.0], "RPBE": [0.11, 0.11, 13.0, 13.1, 13.1], "log10_prefactor": 18.1}]}, "the_precursor_alone": {"about": "One dose and purge of the precursor on the clean face at 400 °C, in rev-vdW-DF2's simulation.", "gases_given_off_less_taken_up_per_nm2": {"H2(g)": 9.4, "Ru(CH2CHCH2)2(cod)(g)": -1.2}, "left_on_each_nm2": {"CCHCHC*": 4.4}, "one_of_its_routes": "Ru(CH2CHCH2)2(cod)(g) → Ru(s) + 7/2 CCHCHC* + 15/2 H2(g)", "steps": [{"step": "Ru(CH2CHCH2)2(cod)(g) → Ru(CH2CHCH2)2(cod)*", "values": "as above"}, {"step": "Ru(CH2CHCH2)2(cod)* → Ru(CH2CHCH2)(CH2CCH2)(cod)* + H*", "times": "1/2", "values": "as above"}, {"step": "Ru(CH2CHCH2)2(cod)* → Ru(CH2CHCH2)(CH2CHCH)(cod)* + H*", "times": "1/2", "values": "as above"}, {"step": "Ru(CH2CHCH2)(CH2CCH2)(cod)* → Ru(CH2CHCH2)(cod)* + CH2CCH2*", "times": "1/2", "rev-vdW-DF2": [-0.38, 0.45, 7.4, 8.4, 9.1], "r²SCAN+rVV10": [-0.39, 0.52, 6.7, 7.8, 8.6], "optB88-vdW": [-0.46, 0.32, 8.9, 9.6, 10.1], "RPBE": [-0.69, 0.3, 9.0, 9.7, 10.2], "bonds_at_the_saddle": "Ru–C 3.10 Å", "log10_prefactor": 12.4}, {"step": "Ru(CH2CHCH2)(CH2CHCH)(cod)* → Ru(CH2CHCH2)(cod)* + CH2CHCH*", "times": "1/2", "values": "as above"}, {"step": "Ru(CH2CHCH2)(cod)* → Ru(cod)* + CH2CHCH2*", "values": "as above"}, {"step": "Ru(cod)* → Ru(cyclo[CCH2CH2CHCHCH2CH2CH])* + H*", "values": "as above"}, {"step": "Ru(cyclo[CCH2CH2CHCHCH2CH2CH])* → Ru* + cyclo[CCH2CH2CHCHCH2CH2CH]*", "values": "as above"}, {"step": "cyclo[CCH2CH2CHCHCH2CH2CH]* → cyclo[CCCH2CH2CHCHCH2CH2]* + H*", "values": "as above"}, {"step": "cyclo[CCCH2CH2CHCHCH2CH2]* → cyclo[CCCH2CH2CHCHCH2CH]* + H*", "values": "as above"}, {"step": "cyclo[CCCH2CH2CHCHCH2CH]* → cyclo[CCCH2CH2CCHCH2CH]* + H*", "values": "as above"}, {"step": "cyclo[CCCH2CH2CCHCH2CH]* → cyclo[CCCH2CH2CCCH2CH]* + H*", "values": "as above"}, {"step": "cyclo[CCCH2CH2CCCH2CH]* → CCH2CH2CCCH2CHC*", "values": "as above"}, {"step": "CCH2CH2CCCH2CHC* → CCH2CH2CCCHCHC* + H*", "values": "as above"}, {"step": "CCH2CH2CCCHCHC* → CCHCH2CCCHCHC* + H*", "values": "as above"}, {"step": "CCHCH2CCCHCHC* → CCH2CHC* + CCHCHC*", "values": "as above"}, {"step": "CCH2CHC* → CCHCHC* + H*", "values": "as above"}, {"step": "CH2CHCH2* → CH2CHCH* + H*", "values": "as above"}, {"step": "CH2CCH2* → CH2CCH* + H*", "times": "1/2", "rev-vdW-DF2": [-0.5, 0.41, 9.6, 10.2, 10.7], "r²SCAN+rVV10": [-0.56, 0.44, 9.4, 10.0, 10.5], "optB88-vdW": [-0.38, 0.46, 9.1, 9.8, 10.3], "RPBE": [-0.44, 0.44, 9.3, 10.0, 10.4], "bonds_at_the_saddle": "C–H 1.62 Å", "log10_prefactor": 13.8}, {"step": "CH2CHCH* → CH2CHC* + H*", "times": "3/2", "values": "as above"}, {"step": "CH2CCH* → CH2C* + CH*", "times": "1/2", "rev-vdW-DF2": [-0.5, 0.78, 4.8, 6.2, 7.2], "r²SCAN+rVV10": [-0.6, 0.8, 4.5, 6.0, 7.0], "optB88-vdW": [-0.54, 0.76, 5.0, 6.4, 7.4], "RPBE": [-0.48, 0.77, 4.9, 6.3, 7.3], "bonds_at_the_saddle": "C–C 2.04 Å", "log10_prefactor": 13.1}, {"step": "CH2CHC* → CHCHC* + H*", "times": "3/2", "values": "as above"}, {"step": "CH2C* → CHC* + H*", "times": "1/2", "rev-vdW-DF2": [-0.1, 0.81, 6.2, 7.5, 8.4], "r²SCAN+rVV10": [-0.18, 0.77, 6.6, 7.8, 8.7], "optB88-vdW": [0.03, 0.94, 4.8, 6.3, 7.4], "RPBE": [0.05, 0.93, 4.9, 6.4, 7.4], "bonds_at_the_saddle": "C–H 1.48 Å", "log10_prefactor": 14.6}, {"step": "CHC* → CH* + C*", "times": "1/2", "values": "as above"}, {"step": "CH* → C* + H*", "values": "as above"}, {"step": "CHCHC* + C* → CCHCHC*", "times": "3/2", "values": "as above"}, {"step": "2 H* → H2*, with no saddle by assumption", "times": "15/2", "values": "as above"}, {"step": "H2* → H2(g)", "times": "15/2", "values": "as above"}, {"step": "Ru* → Ru(s)", "values": "as above"}]}, "by_thermodynamics": {"about": "Each reactant's most favourable overall reaction by itself or with the film, whatever its rate, among the calculated solids and this network's gases, by rev-vdW-DF2's free energy at 300 °C.", "Ru(CH2CHCH2)2(cod)": {"reaction": "Ru(CH2CHCH2)2(cod)(g) → Ru(s) + 17/2 C(s) + 11/2 CH4(g)", "electronic energy, and free energy at 200, 300 and 400 °C with each gas at 1 bar, in eV": {"rev-vdW-DF2": [-6.22, -9.61, -10.24, -10.86], "r²SCAN+rVV10": [-6.38, -9.77, -10.4, -11.01], "optB88-vdW": [-6.31, -9.7, -10.33, -10.94], "RPBE": [-6.24, -9.63, -10.26, -10.87]}, "agreement": "The functionals agree on the sign at 300 °C, where they differ by up to 0.16 eV, or 2% of its mean size."}, "NH3": {"reaction": "NH3(g) → 3/2 H2(g) + 1/2 N2(g)", "electronic energy, and free energy at 200, 300 and 400 °C with each gas at 1 bar, in eV": {"rev-vdW-DF2": [0.84, -0.01, -0.12, -0.24], "r²SCAN+rVV10": [0.99, 0.14, 0.03, -0.09], "optB88-vdW": [0.77, -0.08, -0.19, -0.31], "RPBE": [0.8, -0.05, -0.16, -0.28]}, "agreement": "The functionals disagree on the sign at 300 °C, where they differ by up to 0.22 eV, or 176% of its mean size."}}, "decomposition_in_the_gas": {"method": "Single points in Gaussian bases in our DFT code, on PBE0-D3(BJ) structures, for the single steps that a search with the learned potential OrbMol-v2 found likeliest. Saddles have transition-state theory's rates, and bonds that break without one a ceiling, from rejoining at every collision. The rates are for 10 Pa of the vapour in 100 Pa of N2, and are forward ones alone, so less is lost where the products rejoin. Surfaces, chains and routes of several steps aren't counted, and can be far faster. Against 5 measured rates of silanes' and aluminium alkyls' eliminations at high pressure, the rates were off by a mean factor of 18.1 in ωB97M-V, 19.8 in PBE0-D3(BJ) and 86.0 in r²SCAN-D4. As free-energy barriers, in ωB97M-V, 8 differences between them of over 0.2 eV (0.68 on average) were 29% off, and 100% had the right sign. So ωB97M-V missed our pass mark (tenfold, with differences under 50% off and 85% right in sign). No transition metal's rate was checked, nor the slowing at low pressure. These rates aren't in the simulation.", "Ru(CH2CHCH2)2(cod)": {"fastest_at_400_°C": "Ru(CH2CHCH2)2(cod) → Ru(CH2CHCH2)2 + cod", "doubts": ["A cyclic diene can pass its hydrogens to the metal and on to another ligand, or lose them as H2, in several steps, which the total lacks.", "Some of these results are doubtful; see the notes after them."], "log10 of a ceiling on the calculated channels' forward rate per second at 200, 300 and 400 °C": {"ωB97M-V": [-3.5, 0.9, 3.9], "PBE0-D3(BJ)": [-3.3, 1.1, 4.2], "r²SCAN-D4": [-2.5, 1.7, 4.6], "ωB97M(2)": [-7.9, -2.9, 0.6], "CCSD(T)": [-6.0, -1.3, 2.0]}, "notes_on_the_results": {"doubts": ["ωB97M-V's energy of Ru(CH2CHCH2)2(cod) → Ru(CH2CHCH2)2 + cod is 29 kJ/mol below CCSD(T)'s 273 (both electronic), so the main value is unsure.", "The energy of Ru(CH2CHCH2)2(cod) → Ru(CH2CHCH2)2 + cod by ωB97M(2) lies 37 kJ/mol outside the other functionals' 244 to 254 (all electronic). Either side may be wrong."]}}, "NH3": {"fastest_at_400_°C": "NH3 → NH2 + H", "log10 of a ceiling on the calculated channels' forward rate per second at 200, 300 and 400 °C": {"ωB97M-V": [-38.2, -29.6, -23.6], "PBE0-D3(BJ)": [-36.8, -28.6, -22.7], "r²SCAN-D4": [-36.3, -28.1, -22.3], "ωB97M(2)": [-38.4, -29.8, -23.8], "CCSD(T)": [-37.9, -29.4, -23.5]}}}}, "simulated_growth": {"about": "Simulated every 25 °C. Growth is the metal's atoms a nm² in the last cycle, and counts from 0.15. It's unlimited, as in chemical vapour deposition, if it's over 30 or if a dose of the precursor by itself still deposits over a quarter as much after 200 to 1,900 s of it, on the shared steps, which lack any traps or routes that this cycle's add. That deposit may then still be changing, by tenfold or more. What one reactant deposits otherwise is named at about that share, and etching is a net loss of the metal. Such rates assume an endless supply of gas. Self-limited growth needn't be saturated, since the cycle may clear the residues that stop a reactant by itself. A window is where growth is self-limited, the metal's share of the deposit is within 9 at.% of the film's, the precursor doesn't go on depositing with its residues, and no foreign solid is named. One is named only if it's favoured at the end of every dose (in unlimited growth, of the precursor's), among the elements and the incomplete set of compounds, nearly all binary, that were calculated. The face also has to hold over one atom a nm² of each of its foreign elements, even if only in whole ligands, so a solid may be favoured within a window too. Of several, the one that gains most for each of its atoms is named, though another may be more stable. Where the cycles swing, and no solid passes that test in all of them, one that passes it in over half of them is named. All four functionals put every checked deposition from a halide, a carbonyl or RuO4 too far uphill, by about half of its enthalpy's mean size, so a lack of growth, or etching, may be false even where they agree.", "doubt": "The precursor's carbon has no sink in the model's main runs, so any that stays shuts the face, and limits the growth by assumption. A lack of deposition by the precursor alone, or a window's upper end, is therefore no sign that it's stable. In the other limit, if its carbon can also become graphite with no barrier, which may be too easy, the precursor alone first goes on depositing at 350 °C in rev-vdW-DF2. Only bare C atoms and chains become graphite, so any other fragments can jam the face, and delay that by over 100 K. At 400 °C in r²SCAN+rVV10; 350 °C in optB88-vdW the cycles don't settle, but swing, and their mean is given. Such swings need the model's uniform layer, and may not be real.", "rev-vdW-DF2": {"outcomes": {"50 to 375 °C": "no growth of Ru, with solid C favoured", "400 °C": "self-limited growth, with solid C favoured", "425 to 650 °C": "self-limited growth"}, "°C": [100, 150, 200, 250, 300, 350, 400], "Ru in a cycle": [0, 0, 0, 0, 0, 0.01, 0.97], "Ru from the precursor alone, with no sink for its carbon": [0, 0, 0, 0, 0, 0, 0], "Ru from the precursor alone, if its residues can form solids, and its carbon graphite, with no barrier": [0.02, 0, 0, 0, 0, 2.2, 2.2], "where_the_layer_swings_from_cycle_to_cycle_so_that_the_last_ones'_mean_is_given": "400 °C", "C left in broken ligands by its first dose": [15, 17, 17, 18, 18, 18, 18], "at_375_°C_where_the_cycles_give_no_growth": {"left_on_each_nm2": {"N*": 5.8, "CCHCHC*": 3.7, "CN*": 0.36, "C*": 0.3}, "most_limiting_step": "C* + N* → CN*, in the dose and purge of NH3. Its barrier on the bare face is 2.32 eV. Made ten times faster both ways, it raises the growth a few cycles later from 0.14 to 1.2, the most of 37 tried that pile up no residue. Over the last 20 of 200 more cycles the mean growth is 1.2 with that haste, and 0.14 without."}}, "r²SCAN+rVV10": {"outcomes": {"50 to 400 °C": "no growth of Ru, with solid C favoured", "425 °C": "self-limited growth, with solid C favoured", "450 to 650 °C": "self-limited growth"}, "°C": [100, 150, 200, 250, 300, 350, 400], "Ru in a cycle": [0, 0, 0, 0, 0, 0, 0.038], "Ru from the precursor alone, with no sink for its carbon": [0, 0, 0, 0, 0, 0, 0], "Ru from the precursor alone, if its residues can form solids, and its carbon graphite, with no barrier": [0.0094, 0, 0, 0, 0, 0, 2.2], "where_the_layer_swings_from_cycle_to_cycle_so_that_the_last_ones'_mean_is_given": "400 °C", "C left in broken ligands by its first dose": [15, 17, 17, 17, 18, 18, 18], "at_400_°C_where_the_cycles_give_no_growth": {"left_on_each_nm2": {"N*": 7.1, "CCHCHC*": 4.2, "CN*": 0.12, "C2*": 0.069}}}, "optB88-vdW": {"outcomes": {"50 to 350 °C": "no growth of Ru, with solid C favoured", "375 to 400 °C": "self-limited growth, with solid C favoured", "425 to 650 °C": "self-limited growth"}, "°C": [100, 150, 200, 250, 300, 350, 400], "Ru in a cycle": [0, 0, 0, 0, 0, 0.044, 0.93], "Ru from the precursor alone, with no sink for its carbon": [0, 0, 0, 0, 0, 0, 0], "Ru from the precursor alone, if its residues can form solids, and its carbon graphite, with no barrier": [0, 0, 0, 0, 0, 2.2, 2.3], "where_the_layer_swings_from_cycle_to_cycle_so_that_the_last_ones'_mean_is_given": "350 °C", "C left in broken ligands by its first dose": [16, 17, 17, 18, 18, 18, 18], "at_350_°C_where_the_cycles_give_no_growth": {"left_on_each_nm2": {"N*": 6.8, "CCHCHC*": 4.2, "CN*": 0.12, "C*": 0.089}}}, "RPBE": {"outcomes": {"50 to 650 °C": "no growth of Ru"}, "°C": [100, 150, 200, 250, 300, 350, 400], "Ru in a cycle": [0, 0, 0, 0, 0, 0, 0], "Ru from the precursor alone, with no sink for its carbon": [0, 0, 0, 0, 0, 0, 0], "Ru from the precursor alone, if its residues can form solids, and its carbon graphite, with no barrier": [0, 0, 0, 0, 0, 0, 0], "C left in broken ligands by its first dose": [0, 0, 0, 0, 0, 0, 0], "at_400_°C_where_the_cycles_give_no_growth": {"left_on_each_nm2": {"N*": 4.0}, "most_limiting_step": "Ru(CH2CHCH2)2(cod)* → Ru(CH2CHCH2)(CH2CHCH)(cod)* + H*, in the dose and purge of Ru(CH2CHCH2)2(cod). Its barrier on the bare face is 0.24 eV. Made ten times faster both ways, it raises the growth a few cycles later from 0.00019 to 0.0012, the most of 41 tried that pile up no residue. Over the last 20 of 200 more cycles the mean growth is 0.00093 with that haste, and 0.0002 without."}}, "rev-vdW-DF2, if every adsorbate crowds every other": {"50 to 550 °C": "no growth of Ru, with solid C favoured", "575 °C": "self-limited growth, with solid C favoured", "600 °C": "no growth of Ru, with solid C favoured", "625 to 650 °C": "self-limited growth, with solid C favoured"}}, "one_simulated_cycle": {"about": "The mean of the last 26 of the 100 cycles, which swing, of rev-vdW-DF2's simulation at 400 °C, on each nm². Only the largest amounts are given.", "doses": [{"dose": "Ru(CH2CHCH2)2(cod)", "gases_given_off_less_taken_up": {"H2(g)": 5.8, "HCN(g)": 1.5, "Ru(CH2CHCH2)2(cod)(g)": -0.97}, "left_after_its_purge": {"N*": 4.8, "CCHCHC*": 4.4}}, {"dose": "NH3", "gases_given_off_less_taken_up": {"H2(g)": 19, "NH3(g)": -14, "HCN(g)": 12, "N2(g)": 0.13}, "left_after_its_purge": {"N*": 4.8, "C*": 2.4, "CN*": 1.5, "C2*": 0.35, "CCHCHC*": 0.19}}]}, "simulated_window_up_to_400_°C": {"rev-vdW-DF2": "none", "r²SCAN+rVV10": "none", "optB88-vdW": "none", "RPBE": "none", "agreement": "No functional has one.", "rev-vdW-DF2, if every adsorbate crowds every other": "none", "self-limited growth, without the window's other conditions": {"rev-vdW-DF2": "400 °C", "r²SCAN+rVV10": "none", "optB88-vdW": "375 to 400 °C", "RPBE": "none"}}}